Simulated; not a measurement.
{"formula": "RbCr(SeO4)2", "space_group": "P-3", "property": "magnetocrystalline anisotropy and orbital moments", "method": {"name": "r²SCAN with spin–orbit coupling, in the projected form, by second variation", "program": "dft", "known_error": "On insulators with first-row d³ or high-spin d⁵ ions in our tests, it missed the measured anisotropy by up to 0.35 meV per magnetic atom. On eight of those in the DFT code, second variation missed by up to 0.13 meV, which was half of that crystal's measured value, and gave the wrong sign for one with a tiny anisotropy. r²SCAN has no unique form for spins that can tilt. On 60 random magnets with small cells, in the DFT code but with older PAW data and coarser k-meshes, the spin–orbit part in its multicollinear form, which we trust less, differed from the projected form's by a median of 21%, and had the other sign for 6. In the projected form, second variation came within 10% of self-consistent runs for 56 of the 58 of those that had both."}, "notes": ["These values belong to the calculated collinear order, which may well not be the real one, and another order would have others.", "The anisotropy is for 0 K, and includes the dipolar energy. We haven't tested the orbital moments against measurements.", "The remaining notes are on the crystal's structure and ground state.", "r²SCAN can choose the wrong magnetic order, or give one to a crystal that really has none."], "caution": "The crystal's structure or ground state is in some doubt; see the notes after the results.", "structure": {"cell": {"a": 4.957, "c": 8.599}, "sites": [["Rb", "1a", 0, 0, 0], ["Cr", "1b", 0, 0, 0.5], ["Se", "2d", "1/3", "2/3", 0.3017], ["O", "2d", "1/3", "2/3", 0.1136], ["O", "6g", 0.0336, 0.3341, 0.3627]], "relaxed_in": "r²SCAN", "starting_structure": "a calculated one, made by putting other elements into a structure from the Materials Project or the Crystallography Open Database and relaxing it with the learned potential PET-OMat"}, "values": {"anisotropy_constant_MJ_per_m3": 0.022, "anisotropy_energy_meV_per_magnetic_atom": 0.025, "easy_axis": "[−0.05 0.06 1]", "hard_axis": "[0.48 1 −0.02]", "direction_is_clear_of_the_known_error": false, "orbital_moments_μB": {"spins along [−0.05 0.06 1]": {"Cr": -0.028}, "spins along [1 0.03 0.03]": {"Cr": -0.027}}}, "ground_state": {"method": "r²SCAN", "program": "dft", "energy_above_hull_meV_per_atom": 0, "magnetic_order": "antiferromagnetic"}, "notes_on_the_results": {"notes": ["In the calculated order, spins are opposed in 2/3 of the Cr–Cr pairs at 4.96 Å. The real crystal's pattern can be another.", "Spin–orbit coupling is added to the collinear state by second variation. In r²SCAN the spin moments within atomic spheres are Cr ±2.40 μB. Without spin–orbit coupling, and on a rough k-mesh, the gap is about 3.0 eV.", "The easiest direction comes out as [−0.05 0.06 1]. Spins along [1 0.03 0.03] cost 0.0247 meV per magnetic atom more, and along [0.48 1 −0.02], the hardest, 0.0437. The barrier between the first two is K = 0.0217 MJ/m³. K is less than semilocal functionals usually miss by in an insulator, so which direction is easier isn't settled. The order has less symmetry than the crystal, and this is for the domain whose spins are reversed by the shortest step along [110] and kept by that along a.", "In meV per magnetic atom, the energy along [1 0.03 0.03] less that along [−0.05 0.06 1] is made of +0.0288 from spin–orbit coupling in second variation and −0.0041 from the dipolar fields between the atoms (without a sample's shape). Half the change in each element's spin–orbit energy is Rb −0.0003, Cr +0.0130, Se +0.0121, O +0.0041. That splits what two elements cause together equally between them, and would add up to the first part if second order were exact.", "Orbital moments are means over a site's atoms, projected on orthogonalised (Löwdin) atomic orbitals, in second variation, and positive where parallel to the atom's spin.", "The dipolar part is summed over the spin density of the run without spin–orbit coupling. It leaves out each atom's field on itself, taking an atom to be all the points that lie nearest to it. With touching spheres as the atoms, it would be −0.0061 meV per magnetic atom, in place of −0.0041.", "In its projected form, r²SCAN sees the spin density only along the direction that is being tested, so a tilt of the spins away from that direction has no exchange field.", "The finest k-mesh has 360 points, with a smearing of 0.05 eV. The directions are compared by their free energies at that smearing. The PAW data and the cutoff, of 594 eV, are the defaults of the DFT code.", "The remaining notes are on the crystal's structure and ground state.", "Without a U, the gap in r²SCAN of a compound with moments on an open d shell can be several times too narrow."]}, "run_times": {"this_property": ["r²SCAN single point (24 atoms, 45 k-points, spin-polarised): 33 s on 8 vCPUs (Intel Xeon).", "NumPy and SciPy, dipolar sum over the spin density: 12 s on 8 vCPUs (Intel Xeon).", "r²SCAN single point with force-theorem magnetic anisotropy, continued from the converged state (24 atoms, 45 k-points, 360-point k-mesh for the non-self-consistent bands, spin-polarised): 7.5 min on 8 vCPUs (Intel Xeon).", "Together these used 66 vCPU-minutes."]}}